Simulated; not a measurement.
{"formula": "PdAu3In2", "space_group": "C2/m", "property": "plasma frequency and Fermi velocity", "method": {"name": "r²SCAN", "program": "The DFT code and BoltzTraP2 26.3.1", "known_error": "In our tests on 28 metals, its plasma frequencies missed the measured ones by 13% in the median and were mostly too high, most of all in the magnets Fe and FeSn, at 1.7 and 2.6 times the measured."}, "notes": ["BoltzTraP2 interpolated the bands from 5521 irreducible k-points. The sums over the Fermi surface are at 300 K, without spin–orbit coupling. The plasma frequency is Drude's, unscreened. All electrons are taken to have one mean free path λ, which isn't calculated. Correlations that make electrons heavier are left out."], "structure": {"cell": {"a": 13.43, "b": 3.632, "c": 10.074, "beta": 112.97}, "sites": [["Pd", "4i", 0.1161, 0, 0.0597], ["Au", "4i", 0.069, 0, 0.4013], ["Au", "4i", 0.281, 0, 0.6344], ["Au", "4i", 0.39, 0, 0.3615], ["In", "4i", 0.2146, 0, 0.8642], ["In", "4i", 0.4991, 0, 0.1594]], "relaxed_in": "r²SCAN", "starting_structure": "a calculated one from the Alexandria database"}, "values": {"plasma_frequency_eV": 5.7, "rms_fermi_velocity_1e5_m_per_s": 9.01, "resistivity_times_mean_free_path_1e-16_ohm_m2": 14.5, "lowest_plasma_frequency_eV": 4.89, "highest_plasma_frequency_eV": 6.19, "resistivity_times_mean_free_path_along_best_axis_1e-16_ohm_m2": 12.7, "resistivity_times_mean_free_path_along_worst_axis_1e-16_ohm_m2": 19.1}, "ground_state": {"method": "r²SCAN", "program": "dft", "energy_above_hull_meV_per_atom": 76, "magnetic_order": "none"}, "notes_on_the_results": {"notes": ["The plasma frequency is 6.19 eV at 2° from a, 5.94 along b and 4.89 at 2° from the normal to the ab plane, with a root mean square of 5.70. On their own k-mesh, these sums have 0.29 states per eV and atom at the Fermi level.", "The resistivity times λ is 12.7 × 10⁻¹⁶ Ω m² at 5° from a, 13.1 along b and 19.1 at 5° from the normal to the ab plane, with a harmonic mean of 14.5."]}, "run_times": {"this_property": ["r²SCAN single point with band energies, 17 runs (12 atoms, 225 k-points): from 11 s (bands at 111 k-points) to 43 s (bands at 320 k-points) on 16 vCPUs, summing to 7.8 min.", "BoltzTraP2, band interpolation and Boltzmann transport, 4 runs (12 atoms, 6 bands): from 8 s (111 irreducible k-points) to 23 s (1,811 irreducible k-points) on 4 vCPUs (AMD EPYC), summing to 54 s.", "BoltzTraP2, band interpolation and Boltzmann transport (12 atoms, 6 bands, 5,521 irreducible k-points): 2.7 min on 32 vCPUs (AMD EPYC).", "Together these used 3.6 vCPU-hours."]}}